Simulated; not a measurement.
{"subject": "Diffusion of Mo along the Σ5 (001) twist boundary of Ir (fcc)", "series": ["Solutes and the host's own atoms diffusing along the Σ5 (001) twist boundary of Ir (fcc), in which the moving element changes", "Diffusion of Mo along grain boundaries of Ir (fcc), in which the boundary changes", "Diffusion of Mo along the Σ5 (001) twist boundary of metals, in which the host changes"], "method": "Plane-wave PAW r²SCAN, at a cutoff of 570 eV, with no spin–orbit coupling, zero-point energy, tunnelling or entropy. The periodic cell has 140 sites and one defect, 8.6 Å from its images. Its size is fixed, as are the atoms at its second boundary, 13.7 Å away. The perfect crystal's cell has 108 sites, and meshes that are about as dense. A learned potential proposed the defect's forms and the hops between them, some of several atoms at once, within about 4.5 Å of the boundary. An optimiser of ours then relaxed on r²SCAN's forces the forms that might be lowest, and the forms and saddles of the lowest routes, aiming at 0.03 eV/Å, on 5 k-points and with a Gaussian smearing of 0.25 eV. Those runs had no spin. It passed by those of the host's hops that the potential, corrected by the case's DFT results, put about 0.3 eV or more under their route's top. Hops in which atoms pass from site to site in a ring round the cell were left out. Each relaxed hop was traced from end to end, in steps that move no atom by more than about 1 Å, so a short one may have no points but its ends and its top. No frequencies were calculated. Each energy is a single point on 28 k-points, with a search for lower electronic states, extrapolated from a smearing of 0.15 eV. There the program solves a few k-points and interpolates to the rest, and the search's trials take a coarser mesh. The other methods are such single points on r²SCAN's deciding structures, on 28 k-points, scaled to their own volume of Ir: PBEsol (330 eV, lengths × 0.9959) and RPBE (330 eV, lengths × 1.011). Lengths, charges and moments are r²SCAN's. A route is a chain of hops that carries Mo on without end, at least partly along the named direction, and its migration barrier is its highest point over that defect's lowest form. A guest and its vacancy or extra atom travel together, within about half the cell's width, so routes on which they part are left out. Each activation energy counts from the lowest state in its own cell, so where the boundary binds the mover it can have a higher one than the crystal and still carry more. An activation energy adds the cost of forming that defect from the lowest state of Mo in the same cell, with the host's atoms taken from or given to the perfect crystal.", "known_errors": "In random cases without a gap, a second search, twice as hard and on another potential, changed the easiest direction's value by 0.03 eV on average (2% of the mean value), and by over 0.1 eV in 4 of 32, and the other direction's by 0.02 eV on average (1% of the mean value), and by over 0.1 eV in 3 of 32. In tests, mostly of metals' grain boundaries, a new search in a cell of about twice the area changed the easiest direction's value by 0.15 eV on average (8% of the mean value), and by over 0.1 eV in 7 of 12, and the other direction's by 0.13 eV on average (6% of the mean value), and by over 0.1 eV in 3 of 11. One ordered boundary or interface at 0 K isn't a real one, which is more disordered and has many routes.", "lab_check": "This sort missed its lab check, of activation energies in metals. Differences between guests in one metal were off by 0.41 eV, or 148% of their measured size. Differences between metals' self-diffusion were off by 0.50 eV, or 54% of their measured size. Most guests' measurements are of the triple product, which includes segregation, and were compared with the route's top over the guest in the perfect crystal. The median of three of our higher-energy boundaries stood for a polycrystal. Each was taken in its easiest direction, though a real polycrystal needs the harder ones too.", "clean_boundary": {"method": "r²SCAN", "crystal": "fcc", "sigma": 5, "disorientation_deg": 36.87, "energy_J_m2": 1.34, "excess_volume_A": 0.26, "work_of_separation_J_m2": 4.97, "roomiest_hole_radius_A": 2.02, "roomiest_hole_radius_in_the_bulk_A": 1.92, "repeat_in_coincidence_cells": 1, "found_by": "A search of 1,067 trials on interatomic potentials, ranked by the learned PET-MAD, varied the grains' slide, the boundary's number of atoms and its repeat, at the crystal's composition. r²SCAN relaxed the lowest candidates, and this is the lowest of those that ended soundly, or the simplest that ties with it."}, "in_the_perfect_crystal": [{"defect": "Mo on a site", "searched": {"PET-MAD": {"starts": 5, "forms": 1}, "r²SCAN": {"forms": 1}}, "forms": [{"form": "A", "Mo": {"neighbours_A": {"Ir": [2.7, 2.7, 2.7, 2.7, 2.7, 2.7, 2.7, 2.7, 2.7, 2.7, 2.7, 2.71]}, "next_atom_beyond_those_A": 3.84, "Voronoi_volume_A3": 14.0, "from_the_nearest_Ir_site_A": 0.0, "Bader_charge_e": 1.23}, "over_the_lowest_form_eV": {"r²SCAN": 0.0}}], "lowest_form_over_the_lowest_state_of_Mo_here_eV": {"r²SCAN": 0.0, "PBEsol": 0.0, "RPBE": 0.0}}, {"defect": "Mo in place of Ir, with one Ir vacancy", "searched": {"PET-MAD": {"starts": 20, "forms": 6, "paths": 12}, "r²SCAN": {"forms": 4, "paths": 2}}, "forms": [{"form": "A", "Mo": {"neighbours_A": {"Ir": [2.68, 2.68, 2.68, 2.68, 2.71, 2.71, 2.71, 2.72, 2.72, 2.72, 2.72, 2.76]}, "next_atom_beyond_those_A": 3.82, "Voronoi_volume_A3": 14.0, "from_the_nearest_Ir_site_A": 0.04, "Bader_charge_e": 1.24}, "emptiest_Ir_site_before_it_was_emptied": {"neighbours_A": {"Ir": [2.72, 2.72, 2.72, 2.72, 2.72, 2.72, 2.72, 2.72, 2.72, 2.72, 2.72, 2.72]}, "next_atom_beyond_those_A": 3.84, "Voronoi_volume_A3": 14.2}, "nearest_atom_to_that_site_now_A": 2.68, "Mo_to_that_A": 5.39, "over_the_lowest_form_eV": {"r²SCAN": 0.0}}, {"form": "B", "Mo": {"neighbours_A": {"Ir": [2.7, 2.7, 2.7, 2.7, 2.7, 2.7, 2.7, 2.71, 2.71, 2.71, 2.71, 2.71]}, "next_atom_beyond_those_A": 3.84, "Voronoi_volume_A3": 14.0, "from_the_nearest_Ir_site_A": 0.0, "Bader_charge_e": 1.23}, "emptiest_Ir_site_before_it_was_emptied": {"neighbours_A": {"Ir": [2.72, 2.72, 2.72, 2.72, 2.72, 2.72, 2.72, 2.72, 2.72, 2.72, 2.72, 2.72]}, "next_atom_beyond_those_A": 3.84, "Voronoi_volume_A3": 14.2}, "nearest_atom_to_that_site_now_A": 2.66, "Mo_to_that_A": 7.19, "over_the_lowest_form_eV": {"r²SCAN": 0.05}}, {"form": "C", "Mo": {"neighbours_A": {"Ir": [2.66, 2.66, 2.66, 2.66, 2.69, 2.69, 2.71, 2.73, 2.73, 2.73, 2.73]}, "next_atom_beyond_those_A": 3.77, "Voronoi_volume_A3": 15.0, "from_the_nearest_Ir_site_A": 0.05, "Bader_charge_e": 1.23}, "emptiest_Ir_site_before_it_was_emptied": {"neighbours_A": {"Ir": [2.72, 2.72, 2.72, 2.72, 2.72, 2.72, 2.72, 2.72, 2.72, 2.72, 2.72, 2.72]}, "next_atom_beyond_those_A": 3.84, "Voronoi_volume_A3": 14.2}, "nearest_atom_to_that_site_now_A": 2.67, "Mo_to_that_A": 2.67, "over_the_lowest_form_eV": {"r²SCAN": 0.25}}], "lowest_form_over_the_lowest_state_of_Mo_here_eV": {"r²SCAN": 1.59, "PBEsol": 1.84, "RPBE": 1.51}, "main_hops": [{"hop": 1, "between_forms": ["C", "C"], "atoms_that_move_A": [["Mo", 2.61]], "Mo_at_the_top": {"neighbours_A": {"Ir": [2.46, 2.46, 2.46, 2.46, 2.94, 2.95, 2.95, 2.95]}, "next_atom_beyond_those_A": 3.58, "Voronoi_volume_A3": 17.7, "Bader_charge_e": 1.22, "moment_muB": 0.59}, "top_over_its_two_ends_eV": {"r²SCAN": [2.79, 2.79]}, "top_over_the_lowest_form_eV": {"r²SCAN": 3.04}}], "lowest_route_in_any_direction": {"hops_in_a_repeat": 5, "repeat_A": 2.72, "highest_hop": 1, "migration_barrier_eV": {"r²SCAN": 3.04, "PBEsol": 3.13, "RPBE": 2.86}}}, {"defect": "Mo as an interstitial, or on a site beside an interstitial Ir atom", "not_calculated": "The learned potential put this defect's forms, and any routes that it found, over 1 eV above another's."}], "at_the_boundary": [{"defect": "Mo on a site", "searched": {"PET-MAD": {"starts": 36, "forms": 20}, "r²SCAN": {"forms": 10}}, "forms": [{"form": "A", "Mo": {"height_A": 2.93, "neighbours_A": {"Ir": [2.62, 2.63, 2.64, 2.67, 2.7, 2.7, 2.74, 2.75, 2.75, 2.76, 2.78, 2.79]}, "next_atom_beyond_those_A": 3.8, "Voronoi_volume_A3": 14.1, "from_the_nearest_Ir_site_A": 0.07, "Bader_charge_e": 1.24}, "over_the_lowest_form_eV": {"r²SCAN": 0.0}}, {"form": "B", "Mo": {"height_A": 2.93, "neighbours_A": {"Ir": [2.62, 2.63, 2.64, 2.67, 2.69, 2.69, 2.74, 2.75, 2.76, 2.77, 2.78, 2.79]}, "next_atom_beyond_those_A": 3.8, "Voronoi_volume_A3": 14.1, "from_the_nearest_Ir_site_A": 0.08, "Bader_charge_e": 1.24}, "over_the_lowest_form_eV": {"r²SCAN": 0.04}}], "lowest_form_over_the_lowest_state_of_Mo_here_eV": {"r²SCAN": 0.0, "PBEsol": 0.0, "RPBE": 0.0}}, {"defect": "Mo in place of Ir, with one Ir vacancy", "searched": {"PET-MAD": {"starts": 292, "forms": 332, "paths": 703}, "r²SCAN": {"forms": 36, "paths": 20, "further_tops_looked_at": 6}}, "forms": [{"form": "A", "Mo": {"height_A": 2.93, "neighbours_A": {"Ir": [2.61, 2.63, 2.65, 2.69, 2.7, 2.71, 2.74, 2.75, 2.75, 2.75, 2.78, 2.79]}, "next_atom_beyond_those_A": 3.8, "Voronoi_volume_A3": 14.1, "from_the_nearest_Ir_site_A": 0.08, "Bader_charge_e": 1.24}, "emptiest_Ir_site_before_it_was_emptied": {"height_A": 3.04, "neighbours_A": {"Ir": [2.67, 2.67, 2.67, 2.67, 2.71, 2.71, 2.71, 2.71, 2.72, 2.72, 2.72, 2.73]}, "next_atom_beyond_those_A": 3.83, "Voronoi_volume_A3": 13.9}, "nearest_atom_to_that_site_now_A": 2.56, "Mo_to_that_A": 3.87, "over_the_lowest_form_eV": {"r²SCAN": 0.0}}, {"form": "B", "Mo": {"height_A": 2.92, "neighbours_A": {"Ir": [2.62, 2.63, 2.65, 2.69, 2.69, 2.71, 2.75, 2.75, 2.75, 2.76, 2.78, 2.79]}, "next_atom_beyond_those_A": 3.79, "Voronoi_volume_A3": 14.1, "from_the_nearest_Ir_site_A": 0.08, "Bader_charge_e": 1.24}, "emptiest_Ir_site_before_it_was_emptied": {"height_A": 3.03, "neighbours_A": {"Ir": [2.67, 2.67, 2.67, 2.67, 2.71, 2.71, 2.71, 2.71, 2.73, 2.73, 2.73, 2.73]}, "next_atom_beyond_those_A": 3.82, "Voronoi_volume_A3": 13.9}, "nearest_atom_to_that_site_now_A": 2.56, "Mo_to_that_A": 3.88, "over_the_lowest_form_eV": {"r²SCAN": 0.01}}, {"form": "C", "Mo": {"height_A": 1.16, "neighbours_A": {"Ir": [2.46, 2.6, 2.63, 2.64, 2.67, 2.67, 2.69, 2.75, 2.8]}, "next_atom_beyond_those_A": 3.36, "Voronoi_volume_A3": 16.1, "from_the_nearest_Ir_site_A": 0.05, "Bader_charge_e": 1.21}, "emptiest_Ir_site_before_it_was_emptied": {"height_A": 1.17, "neighbours_A": {"Ir": [2.5, 2.66, 2.66, 2.67, 2.67, 2.69, 2.69, 2.74, 2.75, 2.78]}, "next_atom_beyond_those_A": 3.48, "Voronoi_volume_A3": 15.0}, "nearest_atom_to_that_site_now_A": 2.4, "Mo_to_that_A": 2.7, "over_the_lowest_form_eV": {"r²SCAN": 0.76}}, {"form": "D", "Mo": {"height_A": 1.15, "neighbours_A": {"Ir": [2.47, 2.6, 2.63, 2.64, 2.67, 2.67, 2.69, 2.75, 2.79]}, "next_atom_beyond_those_A": 3.37, "Voronoi_volume_A3": 16.1, "from_the_nearest_Ir_site_A": 0.04, "Bader_charge_e": 1.21}, "emptiest_Ir_site_before_it_was_emptied": {"height_A": 1.17, "neighbours_A": {"Ir": [2.5, 2.66, 2.66, 2.67, 2.67, 2.69, 2.69, 2.74, 2.75, 2.79]}, "next_atom_beyond_those_A": 3.48, "Voronoi_volume_A3": 15.0}, "nearest_atom_to_that_site_now_A": 2.4, "Mo_to_that_A": 2.71, "over_the_lowest_form_eV": {"r²SCAN": 0.77}}, {"form": "E", "Mo": {"height_A": 1.15, "neighbours_A": {"Ir": [2.46, 2.59, 2.64, 2.64, 2.67, 2.67, 2.69, 2.75, 2.8]}, "next_atom_beyond_those_A": 3.36, "Voronoi_volume_A3": 16.1, "from_the_nearest_Ir_site_A": 0.05, "Bader_charge_e": 1.21}, "emptiest_Ir_site_before_it_was_emptied": {"height_A": 1.17, "neighbours_A": {"Ir": [2.5, 2.66, 2.66, 2.67, 2.67, 2.69, 2.69, 2.73, 2.75, 2.79]}, "next_atom_beyond_those_A": 3.48, "Voronoi_volume_A3": 15.0}, "nearest_atom_to_that_site_now_A": 2.4, "Mo_to_that_A": 2.7, "over_the_lowest_form_eV": {"r²SCAN": 0.8}}, {"form": "F", "Mo": {"height_A": 1.15, "neighbours_A": {"Ir": [2.47, 2.59, 2.64, 2.64, 2.66, 2.67, 2.69, 2.75, 2.81]}, "next_atom_beyond_those_A": 3.36, "Voronoi_volume_A3": 16.1, "from_the_nearest_Ir_site_A": 0.04, "Bader_charge_e": 1.21}, "emptiest_Ir_site_before_it_was_emptied": {"height_A": 1.17, "neighbours_A": {"Ir": [2.5, 2.66, 2.66, 2.67, 2.67, 2.69, 2.69, 2.73, 2.75, 2.79]}, "next_atom_beyond_those_A": 3.48, "Voronoi_volume_A3": 15.0}, "nearest_atom_to_that_site_now_A": 2.4, "Mo_to_that_A": 2.7, "over_the_lowest_form_eV": {"r²SCAN": 0.81}}], "lowest_form_over_the_lowest_state_of_Mo_here_eV": {"r²SCAN": 1.11, "PBEsol": 1.38, "RPBE": 1.08}, "main_hops": [{"hop": 1, "between_forms": ["one that isn't listed", "one that isn't listed"], "atoms_that_move_A": [["Ir", 1.66]], "Ir_at_the_top": {"height_A": 0.96, "neighbours_A": {"Ir": [2.51, 2.53, 2.55, 2.59, 2.7, 2.84]}, "next_atom_beyond_those_A": 3.18, "Voronoi_volume_A3": 17.5, "Bader_charge_e": 0.01}, "top_over_the_lowest_form_eV": {"r²SCAN": 1.7}}, {"hop": 2, "between_forms": ["one that isn't listed", "one that isn't listed"], "atoms_that_move_A": [["Ir", 1.65]], "Ir_at_the_top": {"height_A": 0.96, "neighbours_A": {"Ir": [2.5, 2.53, 2.56, 2.59, 2.7, 2.83]}, "next_atom_beyond_those_A": 3.17, "Voronoi_volume_A3": 17.5, "Bader_charge_e": 0.01}, "top_over_the_lowest_form_eV": {"r²SCAN": 1.71}}, {"hop": 3, "between_forms": ["one that isn't listed", "one that isn't listed"], "atoms_that_move_A": [["Ir", 1.66]], "Ir_at_the_top": {"height_A": 0.96, "neighbours_A": {"Ir": [2.51, 2.53, 2.56, 2.59, 2.71, 2.83]}, "next_atom_beyond_those_A": 3.17, "Voronoi_volume_A3": 17.5, "Bader_charge_e": 0.01}, "top_over_the_lowest_form_eV": {"r²SCAN": 1.73}}, {"hop": 4, "between_forms": ["D", "C"], "atoms_that_move_A": [["Mo", 2.67]], "Mo_at_the_top": {"height_A": 0.88, "neighbours_A": {"Ir": [2.43, 2.43, 2.56, 2.56, 2.95, 2.96, 2.96, 2.97]}, "next_atom_beyond_those_A": 3.5, "Voronoi_volume_A3": 17.9, "Bader_charge_e": 1.22}, "top_over_its_two_ends_eV": {"r²SCAN": [0.99, 1.0]}, "top_over_the_lowest_form_eV": {"r²SCAN": 1.76}}, {"hop": 5, "between_forms": ["E", "F"], "atoms_that_move_A": [["Mo", 2.66]], "Mo_at_the_top": {"height_A": 0.87, "neighbours_A": {"Ir": [2.42, 2.43, 2.56, 2.56, 2.95, 2.96, 2.96, 2.97]}, "next_atom_beyond_those_A": 3.51, "Voronoi_volume_A3": 17.9, "Bader_charge_e": 1.22}, "top_over_its_two_ends_eV": {"r²SCAN": [0.98, 0.97]}, "top_over_the_lowest_form_eV": {"r²SCAN": 1.78}}], "lowest_route_along_[310]": {"hops_in_a_repeat": 17, "repeat_A": {"[310]": 6.08, "[-130]": 0.0}, "highest_hop": 4, "migration_barrier_eV": {"r²SCAN": 1.76, "PBEsol": 1.72, "RPBE": 1.64}}, "lowest_route_along_[-130]": {"hops_in_a_repeat": 17, "repeat_A": {"[310]": 0.0, "[-130]": 6.08}, "highest_hop": 5, "migration_barrier_eV": {"r²SCAN": 1.78, "PBEsol": 1.74, "RPBE": 1.65}}}, {"defect": "Mo as an interstitial, or on a site beside an interstitial Ir atom", "searched": {"PET-MAD": {"starts": 260, "forms": 204, "paths": 1300}, "r²SCAN": {"forms": 30, "paths": 21, "further_tops_looked_at": 11}}, "forms": [{"form": "A", "Mo": {"height_A": 3.08, "neighbours_A": {"Ir": [2.62, 2.64, 2.67, 2.67, 2.68, 2.69, 2.69, 2.7, 2.72, 2.72, 2.73, 2.81]}, "next_atom_beyond_those_A": 3.75, "Voronoi_volume_A3": 13.8, "from_the_nearest_Ir_site_A": 0.11, "Bader_charge_e": 1.24}, "Ir_atom_farthest_off_a_site": {"height_A": 0.66, "neighbours_A": {"Ir": [2.56, 2.59, 2.6, 2.65, 2.68, 2.7, 2.71, 2.72, 2.73, 2.77, 2.84]}, "next_atom_beyond_those_A": 3.69, "Voronoi_volume_A3": 14.4, "from_the_nearest_Ir_site_A": 1.29}, "Mo_to_that_A": 3.75, "host_atoms_well_off_their_sites": 6, "over_the_lowest_form_eV": {"r²SCAN": 0.0}}, {"form": "B", "Mo": {"height_A": 3.08, "neighbours_A": {"Ir": [2.62, 2.64, 2.66, 2.68, 2.68, 2.69, 2.69, 2.7, 2.72, 2.72, 2.73, 2.81]}, "next_atom_beyond_those_A": 3.75, "Voronoi_volume_A3": 13.8, "from_the_nearest_Ir_site_A": 0.11, "Bader_charge_e": 1.23}, "Ir_atom_farthest_off_a_site": {"height_A": 0.67, "neighbours_A": {"Ir": [2.56, 2.59, 2.6, 2.65, 2.68, 2.7, 2.71, 2.72, 2.73, 2.77, 2.84]}, "next_atom_beyond_those_A": 3.69, "Voronoi_volume_A3": 14.4, "from_the_nearest_Ir_site_A": 1.29}, "Mo_to_that_A": 3.75, "host_atoms_well_off_their_sites": 6, "over_the_lowest_form_eV": {"r²SCAN": 0.05}}, {"form": "C", "Mo": {"height_A": 0.7, "neighbours_A": {"Ir": [2.56, 2.56, 2.6, 2.64, 2.68, 2.68, 2.72, 2.72, 2.75, 2.78, 2.78]}, "next_atom_beyond_those_A": 3.64, "Voronoi_volume_A3": 14.3, "from_the_nearest_Ir_site_A": 1.26, "Bader_charge_e": 1.2}, "Ir_atom_farthest_off_a_site": {"height_A": 0.65, "neighbours_A": {"Ir": [2.55, 2.6, 2.6, 2.66, 2.67, 2.67, 2.7, 2.71, 2.77, 2.8, 2.84]}, "next_atom_beyond_those_A": 3.66, "Voronoi_volume_A3": 14.4, "from_the_nearest_Ir_site_A": 1.28}, "Mo_to_that_A": 3.71, "host_atoms_well_off_their_sites": 5, "over_the_lowest_form_eV": {"r²SCAN": 0.25}}, {"form": "D", "Mo": {"height_A": 0.75, "neighbours_A": {"Ir": [2.53, 2.55, 2.56, 2.56, 2.58, 2.72, 2.76, 2.77, 2.77, 2.92]}, "next_atom_beyond_those_A": 3.31, "Voronoi_volume_A3": 14.7, "from_the_nearest_Ir_site_A": 1.08, "Bader_charge_e": 1.2}, "Ir_atom_farthest_off_a_site": {"height_A": 0.67, "neighbours_A": {"Ir": [2.55, 2.6, 2.6, 2.65, 2.66, 2.7, 2.7, 2.75, 2.79, 2.82], "Mo": [2.77]}, "next_atom_beyond_those_A": 3.69, "Voronoi_volume_A3": 14.4, "from_the_nearest_Ir_site_A": 1.29}, "Mo_to_that_A": 2.77, "host_atoms_well_off_their_sites": 5, "over_the_lowest_form_eV": {"r²SCAN": 0.33}}, {"form": "E", "Mo": {"height_A": 0.92, "neighbours_A": {"Ir": [2.4, 2.42, 2.45, 2.49, 2.5, 2.83, 2.84, 2.88, 2.97, 2.97]}, "next_atom_beyond_those_A": 3.53, "Voronoi_volume_A3": 14.3, "from_the_nearest_Ir_site_A": 1.05, "Bader_charge_e": 1.18}, "Ir_atom_farthest_off_a_site": {"height_A": 0.53, "neighbours_A": {"Mo": [2.4], "Ir": [2.49, 2.52, 2.57, 2.58, 2.58, 2.6, 2.63, 2.73]}, "next_atom_beyond_those_A": 3.15, "Voronoi_volume_A3": 13.5, "from_the_nearest_Ir_site_A": 1.5}, "Mo_to_that_A": 2.4, "host_atoms_well_off_their_sites": 2, "over_the_lowest_form_eV": {"r²SCAN": 0.98}}, {"form": "F", "Mo": {"height_A": 0.74, "neighbours_A": {"Ir": [2.49, 2.51, 2.57, 2.59, 2.6, 2.6, 2.76, 2.77, 2.82, 2.93]}, "next_atom_beyond_those_A": 3.49, "Voronoi_volume_A3": 14.7, "from_the_nearest_Ir_site_A": 1.35, "Bader_charge_e": 1.2}, "Ir_atom_farthest_off_a_site": {"height_A": 0.68, "neighbours_A": {"Ir": [2.42, 2.51, 2.56, 2.59, 2.59, 2.59, 2.72, 2.74, 2.9, 3.13]}, "next_atom_beyond_those_A": 3.49, "Voronoi_volume_A3": 14.3, "from_the_nearest_Ir_site_A": 1.6}, "Mo_to_that_A": 3.49, "host_atoms_well_off_their_sites": 6, "over_the_lowest_form_eV": {"r²SCAN": 1.18}}], "lowest_form_over_the_lowest_state_of_Mo_here_eV": {"r²SCAN": 2.78, "PBEsol": 2.84, "RPBE": 2.5}, "main_hops": [{"hop": 1, "between_forms": ["one that isn't listed", "one that isn't listed"], "atoms_that_move_A": [["Ir", 1.04], ["Ir", 0.95], ["Ir", 0.82]], "Ir_at_the_top": {"height_A": 0.77, "neighbours_A": {"Ir": [2.39, 2.49, 2.5, 2.51, 2.54, 2.62]}, "next_atom_beyond_those_A": 2.89, "Voronoi_volume_A3": 14.8, "Bader_charge_e": -0.01}, "top_over_the_lowest_form_eV": {"r²SCAN": 1.28}}, {"hop": 2, "between_forms": ["one that isn't listed", "one that isn't listed"], "atoms_that_move_A": [["Ir", 1.97], ["Ir", 1.85], ["Ir", 1.53], ["Mo", 1.16]], "Mo_at_the_top": {"height_A": 0.65, "neighbours_A": {"Ir": [2.42, 2.51, 2.51, 2.59, 2.6, 2.63, 2.67, 2.69, 2.74, 2.94]}, "next_atom_beyond_those_A": 3.35, "Voronoi_volume_A3": 14.0, "Bader_charge_e": 1.18}, "top_over_the_lowest_form_eV": {"r²SCAN": 1.29}}, {"hop": 3, "between_forms": ["D", "E"], "atoms_that_move_A": [["Ir", 2.07], ["Ir", 1.92], ["Ir", 1.59], ["Mo", 1.18]], "Mo_at_the_top": {"height_A": 0.65, "neighbours_A": {"Ir": [2.42, 2.51, 2.51, 2.59, 2.6, 2.63, 2.67, 2.68, 2.74, 2.94]}, "next_atom_beyond_those_A": 3.35, "Voronoi_volume_A3": 13.9, "Bader_charge_e": 1.18}, "top_over_its_two_ends_eV": {"r²SCAN": [0.97, 0.32]}, "top_over_the_lowest_form_eV": {"r²SCAN": 1.3}}, {"hop": 4, "between_forms": ["F", "C"], "atoms_that_move_A": [["Ir", 1.57], ["Ir", 1.52], ["Ir", 1.12], ["Ir", 1.02]], "Ir_at_the_top": {"height_A": 0.72, "neighbours_A": {"Ir": [2.44, 2.48, 2.5, 2.52, 2.53, 2.54]}, "next_atom_beyond_those_A": 2.93, "Voronoi_volume_A3": 14.7, "Bader_charge_e": -0.06}, "top_over_its_two_ends_eV": {"r²SCAN": [0.13, 1.06]}, "top_over_the_lowest_form_eV": {"r²SCAN": 1.31}}], "lowest_route_along_[310]": {"hops_in_a_repeat": 21, "repeat_A": {"[310]": 6.08, "[-130]": 6.08}, "highest_hop": 4, "migration_barrier_eV": {"r²SCAN": 1.31, "PBEsol": 1.32, "RPBE": 1.19}}, "lowest_route_along_[-130]": {"hops_in_a_repeat": 21, "repeat_A": {"[310]": 6.08, "[-130]": 6.08}, "highest_hop": 4, "migration_barrier_eV": {"r²SCAN": 1.31, "PBEsol": 1.32, "RPBE": 1.19}}}], "result": {"in the perfect crystal": {"carried_in_r²SCAN_by": "Mo in place of Ir, with one Ir vacancy", "activation_energy_eV": {"r²SCAN": 4.63, "PBEsol": 4.96, "RPBE": 4.37}}, "along [310]": {"carried_in_r²SCAN_by": "Mo in place of Ir, with one Ir vacancy", "activation_energy_eV": {"r²SCAN": 2.88, "PBEsol": 3.1, "RPBE": 2.72}}, "along [-130]": {"carried_in_r²SCAN_by": "Mo in place of Ir, with one Ir vacancy", "activation_energy_eV": {"r²SCAN": 2.9, "PBEsol": 3.12, "RPBE": 2.74}}, "segregation_energy_eV_negative_if_bound": {"r²SCAN": -0.19, "PBEsol": -0.19, "RPBE": -0.17}, "easiest_top_over_the_lowest_state_in_the_perfect_crystal_eV": {"r²SCAN": 2.69, "PBEsol": 2.91, "RPBE": 2.55}, "easiest_direction_less_the_perfect_crystal_eV": {"r²SCAN": -1.75, "PBEsol": -1.86, "RPBE": -1.66}, "agreement": "The methods agree on the sign. In r²SCAN, PBEsol and RPBE the activation energy is lower along the boundary. They span 0.20 eV, or 11% of the largest.", "with_the_segregation_energy_counted": {"about": "That difference plus the segregation energy is the change in the activation energy of the flux of Mo, while it's dilute and in equilibrium with the perfect crystal. A strongly bound one soon fills its sites, and then gains less.", "easiest_direction_less_the_perfect_crystal_eV": {"r²SCAN": -1.94, "PBEsol": -2.05, "RPBE": -1.83}, "agreement": "The methods agree on the sign. In r²SCAN, PBEsol and RPBE that flux has a lower activation energy along the boundary. They span 0.22 eV, or 11% of the largest."}, "log10_rates": {"about": "The common logarithm of (kT/h) exp(−E/kT), per second, with that activation energy as E. The prefactor is assumed, and entropies and correlation are left out, so it may be off by a few powers of ten.", "at_100_C": {"easiest direction": {"r²SCAN": -26.0, "PBEsol": -29.0, "RPBE": -23.8, "spread": 5.2}, "perfect crystal": {"r²SCAN": -49.6, "PBEsol": -54.1, "RPBE": -46.1, "spread": 8.0}}, "at_400_C": {"easiest direction": {"r²SCAN": -8.4, "PBEsol": -10.1, "RPBE": -7.2, "spread": 2.9}, "perfect crystal": {"r²SCAN": -21.5, "PBEsol": -24.0, "RPBE": -19.6, "spread": 4.4}}}}, "structures": {"of": "Mo in place of Ir, with one Ir vacancy, at the boundary, relaxed in r²SCAN", "cell_A": [[6.0794, 6.0794, 0.0], [-6.0794, 6.0794, 0.0], [-1.2228, -2.4329, 27.4378]], "boundary_at_z_A": 13.72, "symbols": "Ir Ir Ir Ir Ir Ir Ir Ir Ir Ir Ir Ir Ir Ir Ir Ir Ir Ir Ir Ir Ir Ir Ir Ir Ir Ir Ir Ir Ir Ir Ir Ir Ir Ir Ir Ir Ir Ir Ir Ir Ir Ir Ir Ir Ir Ir Ir Ir Ir Ir Ir Ir Ir Ir Ir Ir Ir Ir Ir Ir Ir Ir Ir Ir Ir Ir Ir Ir Ir Ir Ir Ir Ir Ir Ir Ir Ir Ir Ir Ir Ir Ir Ir Ir Ir Ir Ir Ir Ir Ir Ir Ir Ir Ir Ir Ir Ir Ir Ir Ir Ir Ir Ir Ir Ir Ir Ir Ir Ir Ir Ir Ir Ir Ir Ir Ir Ir Ir Ir Ir Ir Ir Ir Ir Ir Ir Ir Ir Ir Ir Ir Ir Ir Ir Ir Ir Ir Ir Mo", "lowest_form_A": [[-0.0, 0.0, 0.86], [2.44, 1.23, 1.17], [3.64, 4.85, 1.17], [4.85, 2.44, 1.17], [1.23, 3.64, 1.17], [4.26, -0.62, 26.27], [-0.62, 1.84, 26.27], [0.59, -1.84, 26.27], [3.05, 3.05, 26.27], [1.82, 0.61, 26.57], [-0.0, 6.08, 0.86], [2.44, 7.31, 1.17], [3.64, 10.93, 1.17], [4.85, 8.52, 1.17], [1.23, 9.71, 1.17], [4.26, 5.46, 26.27], [-0.62, 7.92, 26.27], [0.59, 4.24, 26.27], [3.05, 9.13, 26.27], [1.82, 6.69, 26.57], [0.6, 1.81, 3.01], [5.47, 4.27, 3.01], [1.81, 5.47, 3.01], [4.27, 0.61, 3.01], [3.04, 3.04, 3.05], [1.2, 3.65, 4.95], [2.43, 1.21, 4.95], [3.64, 4.88, 4.95], [4.87, 2.44, 4.95], [-0.0, 0.0, 4.95], [5.45, 4.26, 6.88], [0.62, 1.82, 6.88], [3.03, 3.04, 6.88], [1.82, 5.46, 6.88], [4.25, 0.62, 6.88], [-0.01, 0.0, 8.81], [1.2, 3.65, 8.8], [4.87, 2.44, 8.8], [3.64, 4.88, 8.81], [2.42, 1.2, 8.81], [3.02, 3.04, 10.72], [1.8, -0.61, 10.75], [5.46, 4.27, 10.75], [0.6, 1.81, 10.76], [4.25, 0.61, 10.74], [4.83, 2.44, 12.56], [2.44, 1.23, 12.62], [3.62, 4.86, 12.6], [1.23, 3.64, 12.57], [-0.02, -0.0, 12.86], [3.03, 3.04, 14.65], [1.72, 0.59, 14.96], [0.61, 4.27, 14.9], [-0.58, 1.73, 14.96], [4.29, -0.62, 14.9], [4.87, 3.66, 16.72], [1.24, 2.42, 16.72], [2.44, -1.22, 16.72], [3.05, 3.02, 18.64], [4.24, -0.6, 18.64], [0.62, 4.24, 18.65], [-0.59, 1.81, 18.62], [1.82, 0.6, 18.63], [4.86, 3.66, 20.56], [2.43, -1.22, 20.56], [3.64, 1.22, 20.56], [1.21, 2.42, 20.56], [-0.01, -0.02, 20.56], [3.03, 3.04, 22.49], [-0.61, 1.82, 22.49], [0.61, -1.83, 22.5], [4.26, -0.61, 22.48], [1.83, 0.6, 22.5], [4.86, 3.64, 24.39], [2.43, -1.21, 24.43], [3.63, 1.21, 24.44], [1.22, 2.42, 24.43], [0.01, 0.0, 24.44], [0.6, 7.89, 3.01], [5.47, 10.35, 3.01], [1.81, 11.55, 3.01], [4.26, 6.69, 3.01], [3.04, 9.12, 3.05], [1.2, 9.73, 4.95], [2.43, 7.28, 4.95], [3.64, 10.96, 4.95], [4.87, 8.51, 4.95], [-0.0, 6.08, 4.95], [5.45, 10.34, 6.88], [0.62, 7.9, 6.88], [3.04, 9.12, 6.88], [1.82, 11.54, 6.88], [4.25, 6.7, 6.88], [-0.01, 6.08, 8.8], [1.2, 9.73, 8.81], [4.87, 8.51, 8.81], [3.64, 10.95, 8.8], [2.43, 7.29, 8.8], [3.03, 9.12, 10.72], [1.81, 5.47, 10.74], [5.46, 10.34, 10.75], [0.6, 7.9, 10.74], [4.26, 6.69, 10.75], [4.84, 8.54, 12.62], [2.44, 7.31, 12.57], [3.62, 10.93, 12.56], [1.22, 9.7, 12.61], [-0.01, 6.08, 12.85], [3.03, 9.12, 14.62], [1.82, 6.66, 14.89], [0.59, 10.44, 14.95], [-0.57, 7.88, 14.88], [4.36, 5.49, 14.94], [4.84, 9.72, 16.71], [1.22, 8.51, 16.71], [3.66, 7.28, 16.73], [2.47, 4.85, 16.72], [-0.01, 6.09, 16.77], [3.04, 9.12, 18.65], [4.28, 5.48, 18.62], [0.6, 10.35, 18.62], [-0.62, 7.91, 18.65], [1.84, 6.69, 18.67], [4.88, 9.71, 20.57], [2.44, 4.88, 20.57], [3.66, 7.3, 20.57], [1.22, 8.52, 20.57], [-0.0, 6.07, 20.58], [3.03, 9.12, 22.49], [-0.62, 7.89, 22.48], [0.63, 4.26, 22.49], [4.26, 5.48, 22.49], [1.82, 6.7, 22.49], [4.86, 9.72, 24.39], [2.43, 4.87, 24.44], [3.63, 7.3, 24.44], [1.21, 8.5, 24.44], [0.01, 6.08, 24.44], [3.66, 1.25, 16.64]], "top_of_the_easiest_route_A": [[-0.0, 0.0, 0.86], [2.44, 1.23, 1.17], [3.64, 4.85, 1.17], [4.85, 2.44, 1.17], [1.23, 3.64, 1.17], [4.26, -0.62, 26.27], [-0.62, 1.84, 26.27], [0.59, -1.84, 26.27], [3.05, 3.05, 26.27], [1.82, 0.61, 26.57], [-0.0, 6.08, 0.86], [2.44, 7.31, 1.17], [3.64, 10.93, 1.17], [4.85, 8.52, 1.17], [1.23, 9.71, 1.17], [4.26, 5.46, 26.27], [-0.62, 7.92, 26.27], [0.59, 4.24, 26.27], [3.05, 9.13, 26.27], [1.82, 6.69, 26.57], [0.61, 1.81, 3.0], [5.47, 4.27, 3.0], [1.81, 5.47, 3.0], [4.27, 0.61, 3.0], [3.04, 3.04, 3.04], [1.2, 3.64, 4.95], [2.44, 1.2, 4.94], [3.65, 4.87, 4.94], [4.88, 2.43, 4.94], [0.0, -0.0, 4.95], [5.46, 4.26, 6.87], [0.62, 1.82, 6.87], [3.04, 3.04, 6.87], [1.82, 5.46, 6.87], [4.26, 0.62, 6.87], [0.01, -0.0, 8.8], [1.22, 3.64, 8.78], [4.87, 2.44, 8.8], [3.65, 4.88, 8.79], [2.44, 1.2, 8.8], [3.03, 3.04, 10.69], [1.81, -0.6, 10.74], [5.47, 4.26, 10.74], [0.59, 1.81, 10.73], [4.27, 0.6, 10.74], [4.85, 2.44, 12.56], [2.39, 1.24, 12.62], [3.63, 4.84, 12.57], [1.23, 3.62, 12.56], [0.0, 0.01, 12.84], [3.02, 2.97, 14.66], [0.58, 4.26, 14.9], [-0.6, 1.81, 14.9], [4.87, 3.64, 16.69], [1.23, 2.41, 16.69], [3.64, 1.2, 16.77], [2.43, -1.2, 16.77], [0.03, 0.04, 16.74], [3.03, 3.06, 18.65], [4.25, -0.61, 18.66], [0.6, 4.25, 18.65], [-0.61, 1.83, 18.65], [1.82, 0.61, 18.66], [4.86, 3.66, 20.57], [2.43, -1.22, 20.57], [3.65, 1.23, 20.57], [1.21, 2.43, 20.58], [-0.01, 0.01, 20.57], [3.03, 3.04, 22.49], [-0.62, 1.81, 22.5], [0.61, -1.83, 22.49], [4.26, -0.6, 22.5], [1.82, 0.61, 22.5], [4.86, 3.65, 24.4], [2.43, -1.21, 24.43], [3.63, 1.21, 24.44], [1.22, 2.42, 24.44], [0.01, 0.0, 24.44], [0.61, 7.89, 3.0], [5.48, 10.35, 3.0], [1.81, 11.55, 3.0], [4.27, 6.69, 3.0], [3.04, 9.12, 3.04], [1.21, 9.72, 4.94], [2.43, 7.28, 4.94], [3.64, 10.95, 4.94], [4.88, 8.51, 4.95], [-0.0, 6.08, 4.94], [5.46, 10.34, 6.87], [0.62, 7.9, 6.87], [3.04, 9.12, 6.87], [1.82, 11.54, 6.87], [4.26, 6.69, 6.87], [-0.01, 6.08, 8.8], [1.21, 9.72, 8.8], [4.87, 8.51, 8.78], [3.65, 10.96, 8.8], [2.43, 7.28, 8.79], [3.05, 9.11, 10.69], [1.81, 5.48, 10.74], [5.49, 10.35, 10.73], [0.62, 7.9, 10.74], [4.27, 6.68, 10.74], [4.85, 8.54, 12.56], [2.46, 7.32, 12.57], [3.69, 10.91, 12.61], [1.24, 9.72, 12.56], [0.0, 6.06, 12.84], [3.05, 9.19, 14.66], [1.76, 6.67, 14.88], [0.65, 10.43, 14.89], [-0.66, 7.81, 14.89], [4.3, 5.49, 14.88], [4.84, 9.75, 16.69], [1.21, 8.52, 16.7], [3.64, 7.33, 16.68], [2.43, 4.83, 16.68], [-0.03, 6.04, 16.74], [3.04, 9.1, 18.65], [4.24, 5.47, 18.63], [0.59, 10.32, 18.65], [-0.6, 7.92, 18.65], [1.83, 6.68, 18.63], [4.86, 9.73, 20.57], [2.44, 4.87, 20.56], [3.63, 7.3, 20.56], [1.2, 8.5, 20.58], [0.01, 6.06, 20.57], [3.02, 9.12, 22.49], [-0.61, 7.89, 22.5], [0.62, 4.25, 22.5], [4.25, 5.48, 22.5], [1.82, 6.69, 22.5], [4.86, 9.72, 24.4], [2.43, 4.87, 24.44], [3.63, 7.29, 24.44], [1.22, 8.5, 24.44], [0.01, 6.08, 24.44], [3.05, -0.0, 14.6]]}, "run_times": ["search for forms and paths on the learned potential PET-MAD, 23 runs (107 to 141 atoms): 2 to 2,182 s each on 8 vCPUs (AMD EPYC, Intel Xeon).", "search for forms and paths on the learned potential PET-MAD, 2 runs (139 to 141 atoms): 4,423 to 4,729 s each on 16 vCPUs (AMD EPYC, Intel Xeon).", "force constants on the learned potential PET-MAD, from which DFT's optimiser starts, 31 runs (139 to 141 atoms): 57 to 246 s each on 8 vCPUs (AMD EPYC, Intel Xeon).", "r²SCAN relaxations of forms, paths and saddles in the DFT code, 38 runs (139 to 141 atoms): 14 to 241 s each on one H100.", "r²SCAN single point, with a search for lower electronic states, in the DFT code, 28 runs (107 to 141 atoms): 45 to 75 s each on one H100.", "PBEsol stresses of the perfect crystal, for its lattice, in the DFT code (1 atoms): 5 s on 16 vCPUs (AMD EPYC).", "PBEsol single point, with a search for lower electronic states, in the DFT code, 11 runs (139 to 141 atoms): 22 to 36 s each on one H100.", "RPBE stresses of the perfect crystal, for its lattice, in the DFT code (1 atoms): 5 s on 16 vCPUs (AMD EPYC).", "RPBE single point, with a search for lower electronic states, in the DFT code, 11 runs (139 to 141 atoms): 23 to 31 s each on one H100.", "r²SCAN single point, with a search for lower electronic states, in the DFT code, 2 runs (108 to 140 atoms): 49 to 59 s each on one H200.", "PBEsol single point, with a search for lower electronic states, in the DFT code (140 atoms): 21 s on one H200.", "RPBE single point, with a search for lower electronic states, in the DFT code (140 atoms): 24 s on one H200.", "r²SCAN relaxations of forms, paths and saddles in the DFT code, 7 runs (107 to 108 atoms): 246 to 1,227 s each on 8 vCPUs (AMD EPYC, AMD EPYC 9755, Intel Xeon, Intel Xeon Platinum 8488C).", "PBEsol single point, with a search for lower electronic states, in the DFT code, 5 runs (107 to 108 atoms): 201 to 459 s each on 8 vCPUs (AMD EPYC, AMD EPYC 9755).", "RPBE single point, with a search for lower electronic states, in the DFT code, 5 runs (107 to 108 atoms): 217 to 468 s each on 8 vCPUs (AMD EPYC, AMD EPYC 9755, Intel Xeon)."]}